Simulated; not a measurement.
{"formula": "FeCo2Ir9", "space_group": "P4/mmm", "property": "altermagnetism and spin splitting", "method": {"name": "r²SCAN", "program": "dft", "known_error": "Its classing of a given order agreed with a second analysis for all 137 antiferromagnets in our tests, so it is as sure as the calculated order and structure."}, "notes": ["The values leave out spin–orbit coupling.", "The remaining notes are on the crystal's structure and ground state.", "r²SCAN puts the magnetic metals Cr, Fe and Co too low in energy beside many of their compounds, so one that has been made can seem unstable, most of all where that element is among its competing phases.", "r²SCAN can give a metal moments that are too large, or that the real one lacks, and can choose the wrong order."], "structure": {"cell": {"a": 3.8, "c": 11.329}, "sites": [["Fe", "1a", 0, 0, 0], ["Co", "2g", 0, 0, 0.333], ["Ir", "1c", 0.5, 0.5, 0], ["Ir", "2e", 0, 0.5, 0.5], ["Ir", "2h", 0.5, 0.5, 0.334], ["Ir", "4i", 0, 0.5, 0.1678]], "relaxed_in": "r²SCAN", "starting_structure": "a calculated one from the Alexandria database"}, "values": {"is_altermagnet": false, "largest_spin_moment_within_a_sphere_μB": 3.24}, "ground_state": {"method": "r²SCAN", "program": "dft", "energy_above_hull_meV_per_atom": 46, "magnetic_order": "antiferromagnetic"}, "notes_on_the_results": {"notes": ["In the calculated order, spins are parallel out to 3.77 Å, and opposed in 4/5 of the Co–Co pairs at 3.80 Å and in all of the Fe–Fe pairs at 3.80 Å. The real crystal's pattern can be another.", "It isn't an altermagnet, since a translation takes one spin's atoms to the other's, which makes the two spins' bands the same at every k-point. None of the orders that were searched is one."]}}